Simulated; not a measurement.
{"formula": "Ti8V2Fe", "space_group": "C2/m", "property": "plasma frequency and Fermi velocity", "method": {"name": "r²SCAN", "program": "The DFT code and BoltzTraP2 26.3.1", "known_error": "In our tests on 28 metals, its plasma frequencies missed the measured ones by 13% in the median and were mostly too high, most of all in the magnets Fe and FeSn, at 1.7 and 2.6 times the measured."}, "notes": ["BoltzTraP2 interpolated the bands from 947 irreducible k-points. The sums over the Fermi surface are at 300 K, without spin–orbit coupling. The plasma frequency is Drude's, unscreened. All electrons are taken to have one mean free path λ, which isn't calculated. Correlations that make electrons heavier are left out.", "These are the figures of the magnetic order that is given, and can change much with that order.", "The remaining notes are on the crystal's structure and ground state.", "r²SCAN puts the magnetic metals Cr, Fe and Co too low in energy beside many of their compounds, so one that has been made can seem unstable, most of all where that element is among its competing phases.", "r²SCAN can give a metal moments that are too large, or that the real one lacks, and can choose the wrong order."], "structure": {"cell": {"a": 14.409, "b": 4.404, "c": 5.921, "beta": 106.73}, "sites": [["Ti", "4i", 0.1047, 0, 0.4163], ["Ti", "4i", 0.1517, 0, 0.9102], ["Ti", "4i", 0.3244, 0, 0.7954], ["Ti", "4i", 0.4796, 0, 0.241], ["V", "4i", 0.2978, 0, 0.3363], ["Fe", "2a", 0, 0, 0]], "relaxed_in": "r²SCAN", "starting_structure": "a calculated one from the Alexandria database"}, "values": {"plasma_frequency_eV": 2.1, "rms_fermi_velocity_1e5_m_per_s": 2.08, "resistivity_times_mean_free_path_1e-16_ohm_m2": 25.7, "lowest_plasma_frequency_eV": 1.85, "highest_plasma_frequency_eV": 2.3, "resistivity_times_mean_free_path_along_best_axis_1e-16_ohm_m2": 21.8, "resistivity_times_mean_free_path_along_worst_axis_1e-16_ohm_m2": 35.3, "spin_polarisation_of_current_percent": 4}, "ground_state": {"method": "r²SCAN", "program": "dft", "energy_above_hull_meV_per_atom": 80, "magnetic_order": "ferrimagnetic"}, "notes_on_the_results": {"notes": ["The plasma frequency is 2.30 eV at 11° from c, 2.13 along b and 1.85 at 11° from the normal to the bc plane, with a root mean square of 2.10.", "The resistivity times λ is 21.8 × 10⁻¹⁶ Ω m² at 2° from c, 23.6 along b and 35.3 at 2° from the normal to the bc plane, with a harmonic mean of 25.7.", "The mean plasma frequency is 1.52 eV for the majority spin and 1.45 eV for the minority spin, which add in squares. In these sums the two spins have 0.39 and 0.25 states per eV and atom, with root-mean-square velocities of 1.93 and 2.28 × 10⁵ m/s. With one relaxation time, the current's spin polarisation is 4%, in favour of the majority spin."]}, "run_times": {"this_property": ["r²SCAN single point with band energies, 6 runs (11 atoms, 576 k-points, spin-polarised): from 37 s (bands at 473 k-points) to 2.6 min (bands at 474 k-points) on 16 vCPUs, summing to 8.9 min.", "BoltzTraP2, band interpolation and Boltzmann transport, 3 runs (11 atoms, 16 bands): from 7 s (124 irreducible k-points) to 15 s (947 irreducible k-points) on 4 vCPUs (AMD EPYC), summing to 29 s.", "Together these used 2.4 vCPU-hours."]}}